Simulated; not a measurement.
{"reaction": "[Ag(H₂O)₄]⁺ + C₃H₄N₂ ⇌ [Ag(C₃H₄N₂)(H₂O)₂]⁺ + 2 H₂O", "what": "Binding of C₃H₄N₂, to give Ag(I) with 1 × pyrazole, at a net charge of +1", "ligand": {"name": "pyrazole", "as_a_neutral_molecule": "C₃H₄N₂", "SMILES_without_its_movable_protons,_and_with_its_donors_numbered": "c1cc[n-:1][n:2]1"}, "about": "An equilibrium in water at 25 °C and infinite dilution, of the sort that decides what wet etches, cleans and polishes dissolve and keep in solution. A complex here has one central atom, and is given in its lowest form found, with whatever number of bound waters that has. Ions and ligands are crossed to fill series, so many of these species would really precipitate, polymerise or react further, or form too slowly to be seen, and none of that is considered.", "series": ["Binding of C₃H₄N₂, to give M(I) with 1 × pyrazole, at a net charge of +1", "Binding of L, with a charge of 0, to give Ag(I) with 1 × L, at a net charge of +1", "Binding of C₃H₄N₂, to give Ag(I) with n × pyrazole, at a net charge of +1"], "method": {"solvent": "There are two models of the water, both inside a continuum. The fuller one gives each solute 12 explicit outer waters, beyond any that are bound to its centre. The other has no outer waters. The continuum has no hydrogen bonds, and hydrates small or highly charged ions too weakly, so without outer waters a reaction that neutralises charge is often too favourable by many powers of ten.", "structures": "The learned potential OrbMol-v2, with a cheap continuum and corrections from DFT, searched the number of bound waters, the donors, the protons' places, the shape and the conformation. The lowest forms were then relaxed in B3LYP-D4 by PySCF, in C-PCM water with SMD's radii, with def2-SVP on H to F, def2-TZVP on heavier atoms (less the main groups' f functions), and diffuse functions on N, chalcogens and halogens. They were ranked by their free energy in ωB97M-V, the main method, less 8 kJ/mol for each bound water, which is our estimate of its gain from outer waters. The lowest was given outer waters, as were any close second and any likely form with one or two more bound waters, which may last only among outer ones. The lowest of those was then taken, by that method and the potential's vibrations, or by DFT's own where those were in doubt. It's used in every method. The model with no outer waters uses the form from which that cluster was begun, which needn't be its own lowest. Except under its clusters, a species is described below as it is with no outer waters.", "outer_waters": "The learned potential searched about 250 arrangements of the outer waters on that form, and B3LYP-D4 relaxed the whole of the likeliest cluster in which the solute keeps its protons and ligands. Its vibrations are from one-sided differences of DFT's forces, less the potential's estimate of their anharmonic error. A solute X has the chemical potential of X(H₂O)₁₂, less that of (H₂O)₁₂ at a twelfth of the liquid's concentration. One minimum so stands for the liquid's many arrangements. Bound waters may come off as it relaxes, which leaves more than 12 outer ones, and those further ones are subtracted at water's own chemical potential. The solute's conformation isn't searched again among the waters, so it may keep an inner hydrogen bond that they would really open. A free ligand, or an ion with only water's ligands, usually has the mean of two or three independent searches. Any CCSD(T) value with outer waters is ωB97M-V's, plus what CCSD(T) changes in the reaction without them, in which each proton is for this counted as H₃O⁺ less H₂O. There is none if a species has another form among the waters.", "free_energies": "All methods share the terms for nuclear motion: a rigid rotor with B3LYP-D4's unscaled harmonic vibrations, from differences of its forces, with Grimme's free-rotor entropy for modes under about 100 cm⁻¹. Small imaginary wavenumbers, which waters' nearly free turns often give, count as real. The terms include the spin's multiplicity and the symmetry number, which for a complex and its clusters is that of its donors on the nearest ideal polyhedron, halved if it's chiral and its ligand isn't. A linear complex has the whole molecule's, if that is larger. Other forms, conformers and orbital degeneracy aren't counted. Solutes are at 1 mol/L, and water is the pure liquid.", "energies": "Final energies are single points by PySCF, in the def2-TZVPD basis with density fitting, in SMD's continuum of water at 25 °C, with SMD18's radii for Br and I and at least 2 Å for each metal. Elements past Kr have def2's scalar-relativistic core potentials, and there is no other relativity, no spin–orbit coupling and no counterpoise correction. The second continuum is C-PCM, with 1.2 times the van der Waals radii (1.32 Å for H, and at least 2.4 Å for metals) and no surface tensions. The values in a vacuum are on the same structures. There most ions with two or more negative charges don't bind their last electrons, which only the basis holds in. CCSD(T) is a composite estimate of its basis limit in a vacuum, with ωB97M-V's solvation energy added: Hartree–Fock in quadruple zeta, MP2's correlation extrapolated from triple and quadruple zeta (both by PySCF), and Psi4's DLPNO-CCSD(T) less its local MP2 in triple zeta, with its normal cut-offs, but for a tight one on pairs and looser ones on triples. The bases are jun-cc-pV(n+d)Z for H, B to F and Al to Cl, cc-pwCVnZ for the d block, and aug-cc-pwCVnZ less its highest diffuse shell for the heavier p block, with core potentials from Cu on. The d block's outer cores and the heavier p block's d shells are correlated, and other cores are frozen. On 14 small reactions of ours, the local approximation was 0.014 eV (0.6% of their mean size) from canonical CCSD(T) on average, and at most 0.04 eV (3%), and bound every complex a little too weakly. ωB97M-V was repeated in def2-QZVPPD, as a check of the basis. Psi4 repeated ωB97M-V as a second code, with PCMSolver's IEF-PCM on the same spheres, in the median of five tilings. It began from PySCF's orbitals in a small basis, and took from PySCF SMD's surface tensions and any core potentials' integrals.", "water": "With outer waters, a water molecule's chemical potential is the step from (H₂O)₁₂ to (H₂O)₁₃, by the means of about 16 searches of each. Without them, it's that of one molecule in the continuum, at 55.34 mol/L.", "properties": "Charges, spins and Wiberg's bond orders are of ωB97M-V's orbitals in SMD, in intrinsic atomic orbitals that are built on the free atoms' Hartree–Fock orbitals. The frontier levels are that calculation's too, where the lowest empty one is often a diffuse state, and the dipole is about the centre of mass.", "tests": "Of 464 species that were searched again with twice the starts, 13 came out over 14 kJ/mol lower with outer waters, which is 2.5 powers of ten in a constant, and 13 as much higher. The largest fall was 25 kJ/mol. Of 925 searches of outer waters on ions that had several, 1 ended over 25 kJ/mol above their middle one, or the lower of two. Such a stray is left out, but wouldn't be noticed in a complex with a ligand, which nearly always has only one. In 189 reactions with no outer waters, ωB97M-V/def2-QZVPPD was 2.9 kJ/mol from the main method on average (4.2% of their free energies' mean size). In 189 reactions with no outer waters, ωB97M-V by Psi4 was 0.9 kJ/mol from the main method on average (1.3% of their free energies' mean size).", "runs": "The runs below include those on rival forms, whose warnings needn't apply to the forms that are used."}, "doubts": ["Some of these results are doubtful; see the notes after them."], "results": [{"model": "with 12 outer waters", "equation": "[Ag(H₂O)₄]⁺ + C₃H₄N₂ ⇌ [Ag(C₃H₄N₂)(H₂O)₂]⁺ + 2 H₂O", "known_error": "Against 553 binding constants that were measured, or follow from measured constants, ωB97M-V's values with 12 outer waters were 2.5 powers of ten off on average (50% of their mean size), with a mean error of +1.8. The other methods' average misses were: PBE0-D3(BJ) 3.3, r²SCAN-D4 2.9, CCSD(T) 2.5 (on 131). Between like-charged cases that differ only in the ion or the ligand, the 2741 changes were off by 67% of their measured mean size, and 92% of the 1754 of a power of ten or more had the right sign. Within one oxidation state, the 2708 changes were off by 67% of their measured mean size, and 92% of the 1736 of a power of ten or more had the right sign. The check of ωB97M-V, whose marks were 2 powers of ten, 50% and 85%, was missed. For the 270 with a ligand that we class, like this one, as binding by one donor, the mean error was +0.3, with a standard deviation of 1.9. For the 8 with this case's charges, the mean error was +0.3, with a standard deviation of 1.5. For the 23 with this ion, the mean error was +0.3, with a standard deviation of 2.7. Too few have this ligand to give an error for those.", "scatter": "Independent searches of one solute's outer waters scatter by about 6 kJ/mol, which here is a standard deviation of about 1.4 in the value.", "log₁₀ K of binding": {"ωB97M-V": 2.9, "PBE0-D3(BJ)": 3.8, "r²SCAN-D4": 3.6}, "agreement": "The 3 methods agree in sign, and span 0.9, or 31% of ωB97M-V's value. They share the structures and the model of the water, whose errors aren't in that spread."}, {"model": "with no outer waters", "equation": "[Ag(H₂O)₅]⁺ + C₃H₄N₂ ⇌ [Ag(C₃H₄N₂)(H₂O)₃]⁺ + 2 H₂O", "known_error": "Against 553 binding constants that were measured, or follow from measured constants, ωB97M-V's values with no outer waters were 9.3 powers of ten off on average (185% of their mean size), with a mean error of +9.3. The other methods' average misses were: PBE0-D3(BJ) 10.0, r²SCAN-D4 10.1, LC-ωPBE-D3(BJ) 10.4, CCSD(T) 9.1 (on 188). Between like-charged cases that differ only in the ion or the ligand, the 2741 changes were off by 121% of their measured mean size, and 93% of the 1754 of a power of ten or more had the right sign. Within one oxidation state, the 2708 changes were off by 120% of their measured mean size, and 93% of the 1736 of a power of ten or more had the right sign. The check of ωB97M-V, whose marks were 2 powers of ten, 50% and 85%, was missed. For the 270 with a ligand that we class, like this one, as binding by one donor, the mean error was +6.9, with a standard deviation of 5.1. For the 8 with this case's charges, the mean error was +3.2, with a standard deviation of 1.3. For the 23 with this ion, the mean error was +4.9, with a standard deviation of 3.1. Too few have this ligand to give an error for those.", "log₁₀ K of binding": {"ωB97M-V": 3.1, "PBE0-D3(BJ)": 4.0, "r²SCAN-D4": 3.6, "LC-ωPBE-D3(BJ)": 4.7, "CCSD(T)": 4.5}, "agreement": "The 5 methods agree in sign, and span 1.6, or 52% of ωB97M-V's value. They share the structures and the model of the water, whose errors aren't in that spread.", "in_another_continuum": {"ωB97M-V in C-PCM": 2.6}, "repeats": {"ωB97M-V": 3.06, "ωB97M-V/def2-QZVPPD": 3.29, "ωB97M-V by Psi4": 3.03}}], "free_energy's_parts_kJ_per_mol": {"ωB97M-V energy in a vacuum": -32.1, "ωB97M-V SMD solvation": 12.3, "B3LYP-D4 nuclear motion, with spin and symmetry": 2.3, "total with no outer waters": -17.5, "ωB97M-V change to the model with outer waters": 0.7, "total with 12 outer waters": -16.8}, "species": [{"species": "[Ag(H₂O)₅]⁺", "spin": "singlet", "coordination_number": 5, "shape": "trigonal bipyramidal", "bonds_to_the_centre": [{"donor": "H₂O", "B3LYP-D4_lengths_Å": [2.478, 2.481, 2.489, 2.504, 2.505], "ωB97M-V_bond_orders": [0.09, 0.09, 0.09, 0.09, 0.09]}], "ωB97M-V_charges_e": {"Ag": 0.76, "H₂O, on average": 0.05}, "most_positive_proton": {"on": "O", "ωB97M-V_charge_e": 0.422, "B3LYP-D4_bond_length_Å": 0.97}, "ωB97M-V_levels_eV": {"highest filled": -9.679, "lowest empty": 0.232}, "ωB97M-V_dipole_D": 1.98, "ωB97M-V_SMD_solvation_energy_kJ_per_mol": -294.4, "CCSD_T1_diagnostic": 0.0101, "B3LYP-D4_zero_point_energy_kJ_per_mol": 302.8, "B3LYP-D4_symmetric_stretch_of_the_bonds_to_the_centre_cm⁻¹": 212, "symmetry_number": 6, "searched": {"relaxations by the learned potential": 264, "constitutions ranked by DFT": 9, "forms that DFT began to relax": 9}, "other_forms": [{"form": "[Ag(H₂O)₄]⁺", "spin": "singlet", "shape": "tetrahedral", "donors": {"H₂O": 4}, "free_energy_above_it_with_no_outer_waters_kJ_per_mol": {"ωB97M-V": -2.3, "PBE0-D3(BJ)": -3.1, "r²SCAN-D4": 1.9, "LC-ωPBE-D3(BJ)": -5.5}}, {"form": "[Ag(H₂O)₃]⁺", "spin": "singlet", "shape": "trigonal planar", "donors": {"H₂O": 3}, "free_energy_above_it_with_no_outer_waters_kJ_per_mol": {"ωB97M-V": -5.5, "PBE0-D3(BJ)": -7.2, "r²SCAN-D4": 1.0, "LC-ωPBE-D3(BJ)": -11.2}}, {"form": "[Ag(H₂O)₂]⁺", "spin": "singlet", "shape": "linear", "donors": {"H₂O": 2}, "free_energy_above_it_with_no_outer_waters_kJ_per_mol": {"ωB97M-V": -3.4, "PBE0-D3(BJ)": -7.4, "r²SCAN-D4": 3.2, "LC-ωPBE-D3(BJ)": -12.3}}], "forms_compared_with_outer_waters": {"about": "Each is from its own search, and as DFT left it. Their free energies are by ωB97M-V and the learned potential's vibrations, and are unsure by about 10 kJ/mol. ", "forms": [{"form": "[Ag(H₂O)₄]⁺", "spin": "singlet", "shape": "tetrahedral", "donors": {"H₂O": 4}, "free_energy_kJ_per_mol": 0}, {"form": "[Ag(H₂O)₃]⁺", "spin": "singlet", "shape": "T-shaped", "donors": {"H₂O": 3}, "free_energy_kJ_per_mol": 24}]}, "its_clusters_with_outer_waters": [{"its_form_in_this_cluster": {"form": "[Ag(H₂O)₄]⁺", "spin": "singlet", "shape": "tetrahedral", "donors": {"H₂O": 4}}, "hydrogen_bonds_given_to_the_outer_waters": 8, "hydrogen_bonds_taken_from_them": 4, "ωB97M-V_charge_on_them_e": 0.33, "B3LYP-D4_bonds_to_the_centre_Å": {"H₂O": [2.318, 2.388, 2.488, 2.581]}, "ωB97M-V_chemical_potential_less_that_with_no_outer_waters_kJ_per_mol": -4.4}, {"hydrogen_bonds_given_to_the_outer_waters": 10, "hydrogen_bonds_taken_from_them": 5, "ωB97M-V_charge_on_them_e": 0.33, "B3LYP-D4_bonds_to_the_centre_Å": {"H₂O": [2.447, 2.479, 2.513, 2.534, 2.548]}, "ωB97M-V_chemical_potential_less_that_with_no_outer_waters_kJ_per_mol": -2.5}]}, {"species": "C₃H₄N₂", "spin": "singlet", "the_ligands'_movable_protons_are_on": {"ring N": 1}, "most_positive_proton": {"on": "N", "ωB97M-V_charge_e": 0.366, "B3LYP-D4_bond_length_Å": 1.018}, "ωB97M-V_most_negative_donor's_charge_e": -0.34, "ωB97M-V_levels_eV": {"highest filled": -9.419, "lowest empty": 1.356}, "ωB97M-V_dipole_D": 3.29, "ωB97M-V_SMD_solvation_energy_kJ_per_mol": -28.4, "CCSD_T1_diagnostic": 0.012, "B3LYP-D4_zero_point_energy_kJ_per_mol": 186.8, "symmetry_number": 1, "searched": {"relaxations by the learned potential": 132, "constitutions ranked by DFT": 1, "forms that DFT began to relax": 1}, "its_clusters_with_outer_waters": [{"hydrogen_bonds_given_to_the_outer_waters": 1, "hydrogen_bonds_taken_from_them": 2, "ωB97M-V_charge_on_them_e": -0.06, "ωB97M-V_chemical_potential_less_that_with_no_outer_waters_kJ_per_mol": 16.0}, {"hydrogen_bonds_given_to_the_outer_waters": 1, "hydrogen_bonds_taken_from_them": 2, "ωB97M-V_charge_on_them_e": -0.07, "ωB97M-V_chemical_potential_less_that_with_no_outer_waters_kJ_per_mol": 16.1}, {"hydrogen_bonds_given_to_the_outer_waters": 1, "hydrogen_bonds_taken_from_them": 2, "ωB97M-V_charge_on_them_e": -0.06, "ωB97M-V_chemical_potential_less_that_with_no_outer_waters_kJ_per_mol": 13.5}]}, {"species": "[Ag(C₃H₄N₂)(H₂O)₃]⁺", "spin": "singlet", "coordination_number": 4, "shape": "irregular, and nearest to tetrahedral", "bonds_to_the_centre": [{"donor": "ring N of C₃H₄N₂", "B3LYP-D4_lengths_Å": [2.179], "ωB97M-V_bond_orders": [0.25]}, {"donor": "H₂O", "B3LYP-D4_lengths_Å": [2.463, 2.476, 2.488], "ωB97M-V_bond_orders": [0.08, 0.08, 0.08]}], "ωB97M-V_charges_e": {"Ag": 0.73, "C₃H₄N₂": 0.13, "H₂O, on average": 0.05}, "the_ligands'_movable_protons_are_on": {"ring N": 1}, "most_positive_proton": {"on": "O", "ωB97M-V_charge_e": 0.423, "B3LYP-D4_bond_length_Å": 0.97}, "ωB97M-V_levels_eV": {"highest filled": -9.592, "lowest empty": 0.408}, "ωB97M-V_dipole_D": 3.37, "ωB97M-V_SMD_solvation_energy_kJ_per_mol": -248.8, "CCSD_T1_diagnostic": 0.0119, "B3LYP-D4_zero_point_energy_kJ_per_mol": 374.1, "symmetry_number": 3, "searched": {"relaxations by the learned potential": 352, "constitutions ranked by DFT": 17, "forms that DFT began to relax": 10}, "other_forms": [{"form": "[Ag(C₃H₄N₂)(H₂O)₂]⁺", "spin": "singlet", "shape": "T-shaped", "donors": {"ring N of C₃H₄N₂": 1, "H₂O": 2}, "the_ligands'_movable_protons_are_on": {"ring N": 1}, "free_energy_above_it_with_no_outer_waters_kJ_per_mol": {"ωB97M-V": -7.0, "PBE0-D3(BJ)": -10.3, "r²SCAN-D4": -6.9, "LC-ωPBE-D3(BJ)": -11.0}}, {"form": "[Ag(C₃H₄N₂)(H₂O)]⁺", "spin": "singlet", "shape": "linear", "donors": {"ring N of C₃H₄N₂": 1, "H₂O": 1}, "the_ligands'_movable_protons_are_on": {"ring N": 1}, "free_energy_above_it_with_no_outer_waters_kJ_per_mol": {"ωB97M-V": -12.6, "PBE0-D3(BJ)": -18.4, "r²SCAN-D4": -11.5, "LC-ωPBE-D3(BJ)": -19.8}}], "B3LYP-D4_harmonic_wavenumbers_cm⁻¹": "13i 12 15 51 55 59 78 83 121 129 138 157 166 183 231 307 328 331 364 383 389 572 628 678 778 885 920 932 954 1050 1064 1140 1195 1289 1394 1439 1509 1565 1574 1576 1578 3256 3267 3280 3606 3764 3764 3766 3841 3842 3843", "B3LYP-D4_atoms_Å": "Ag 0.000 0.000 0.000; C 3.228 -2.764 -0.844; C 2.884 -2.522 -2.168; C 1.813 -1.611 -2.100; N 1.525 -1.319 -0.825; N 2.393 -2.027 -0.080; H 3.992 -3.395 -0.393; H 3.343 -2.946 -3.057; H 1.240 -1.155 -2.906; O -0.210 2.464 -0.276; O -0.702 0.505 2.306; O -2.447 0.021 -0.378; H 2.369 -1.967 0.935; H -0.393 2.833 0.603; H 0.637 2.861 -0.532; H -1.360 -0.148 2.592; H 0.034 0.396 2.930; H -2.674 -0.448 -1.196; H -2.713 0.940 -0.545", "forms_compared_with_outer_waters": {"about": "Each is from its own search, and as DFT left it. Their free energies are by ωB97M-V and the learned potential's vibrations, and are unsure by about 10 kJ/mol. ", "forms": [{"form": "[Ag(C₃H₄N₂)(H₂O)₂]⁺", "spin": "singlet", "shape": "trigonal planar", "donors": {"ring N of C₃H₄N₂": 1, "H₂O": 2}, "the_ligands'_movable_protons_are_on": {"ring N": 1}, "free_energy_kJ_per_mol": 0}, {"form": "[Ag(C₃H₄N₂)(H₂O)₂]⁺", "spin": "singlet", "shape": "T-shaped", "donors": {"ring N of C₃H₄N₂": 1, "H₂O": 2}, "the_ligands'_movable_protons_are_on": {"ring N": 1}, "free_energy_kJ_per_mol": 17}]}, "its_clusters_with_outer_waters": [{"its_form_in_this_cluster": {"form": "[Ag(C₃H₄N₂)(H₂O)₂]⁺", "spin": "singlet", "shape": "trigonal planar", "donors": {"ring N of C₃H₄N₂": 1, "H₂O": 2}, "the_ligands'_movable_protons_are_on": {"ring N": 1}}, "hydrogen_bonds_given_to_the_outer_waters": 5, "hydrogen_bonds_taken_from_them": 2, "ωB97M-V_charge_on_them_e": 0.25, "B3LYP-D4_bonds_to_the_centre_Å": {"ring N of C₃H₄N₂": [2.162], "H₂O": [2.254, 2.506]}, "ωB97M-V_chemical_potential_less_that_with_no_outer_waters_kJ_per_mol": -5.6}], "the_first_cluster's_B3LYP-D4_atoms_Å": "Ag 0.000 0.000 0.000; C 3.895 -1.784 -0.347; C 3.929 -1.109 -1.564; C 2.657 -0.516 -1.679; N 1.911 -0.810 -0.606; N 2.675 -1.579 0.187; H 4.639 -2.388 0.168; H 4.754 -1.058 -2.270; H 2.252 0.108 -2.472; O 1.238 2.942 -0.729; O -0.112 1.193 2.201; O -2.185 0.299 -0.466; H 2.298 -1.910 1.094; H 0.544 3.227 -0.095; H 1.934 2.512 -0.180; H -0.767 0.866 2.864; H 0.777 1.001 2.580; H -2.266 0.546 -1.431; H -2.563 1.081 0.014; O 1.510 -2.168 2.669; H 0.515 -2.194 2.707; H 1.820 -2.907 3.213; O -0.757 3.540 1.156; H -0.475 2.728 1.662; H -0.615 4.291 1.752; O -3.982 3.338 -1.918; H -3.750 4.251 -2.152; H -4.919 3.253 -2.157; O -2.349 1.248 -2.954; H -1.419 1.577 -3.036; H -2.887 2.032 -2.713; O -1.172 -2.182 2.887; H -1.802 -2.154 2.133; H -1.409 -1.382 3.406; O -1.982 0.257 3.961; H -2.075 0.616 4.856; H -2.850 0.406 3.499; O -4.185 0.504 2.418; H -3.945 1.233 1.806; H -3.992 -0.316 1.915; O 2.371 0.399 3.009; H 2.700 0.594 3.899; H 2.141 -0.564 3.000; O -3.178 -1.745 0.987; H -3.697 -2.407 0.506; H -2.846 -1.108 0.306; O 3.295 1.856 0.823; H 3.010 1.288 1.575; H 3.837 1.277 0.265; O -3.261 2.521 0.672; H -3.590 2.888 -0.178; H -2.425 3.009 0.871; O 0.291 1.959 -3.074; H 0.522 2.638 -3.725; H 0.647 2.296 -2.211"}], "notes_on_the_results": {"doubts": ["[Ag(H₂O)₅]⁺: It has an imaginary wavenumber of 127i cm⁻¹, which was counted as real, so it may not be a minimum."]}, "run_times": ["a search by a learned potential (OrbMol-v2, with a cheap continuum), with single points by B3LYP-D4 in C-PCM water in PySCF, 3 runs (3 to 13 atoms): 18 to 96 s each on 8 vCPUs (AMD EPYC).", "relaxation of the likeliest forms by B3LYP-D4 in C-PCM water, in PySCF, 3 runs (3 to 13 atoms): 17 to 245 s each on 4 vCPUs (AMD EPYC).", "a search by a learned potential (OrbMol-v2, with a cheap continuum), with single points and forces by B3LYP-D4 in C-PCM water in PySCF, 3 runs (16 to 22 atoms): 85 to 426 s each on 8 vCPUs (AMD EPYC, Intel Xeon).", "relaxation of the likeliest forms by B3LYP-D4 in C-PCM water, in PySCF, 5 runs (16 to 22 atoms): 102 to 742 s each on 8 vCPUs (AMD EPYC).", "vibrations by B3LYP-D4 in C-PCM water, in PySCF, 6 runs (3 to 13 atoms): 5 to 359 s each on 4 vCPUs (AMD EPYC, Intel Xeon).", "def2-TZVPD single points in PySCF, in four functionals in SMD water, and in ωB97M-V also in C-PCM and a vacuum, 11 runs (3 to 19 atoms): 11 to 385 s each on 4 vCPUs (AMD EPYC, Intel Xeon).", "vibrations by B3LYP-D4 in C-PCM water, in PySCF, 3 runs (16 to 19 atoms): 132 to 226 s each on 16 vCPUs (AMD EPYC).", "a search of outer waters by a learned potential (OrbMol-v2, with a cheap continuum), 9 runs (45 to 55 atoms): 672 to 1,953 s each on 32 vCPUs (AMD EPYC).", "relaxation with outer waters by B3LYP-D4 in C-PCM water, in PySCF, 9 runs (45 to 55 atoms): 387 to 780 s each on 16 vCPUs (AMD EPYC).", "def2-TZVPD single points in PySCF, in three functionals in SMD water, 9 runs (45 to 55 atoms): 553 to 1,142 s each on 16 vCPUs (AMD EPYC).", "vibrations with outer waters by B3LYP-D4 in C-PCM water, in PySCF, 9 runs (45 to 55 atoms): 1,184 to 2,680 s each on 32 vCPUs (AMD EPYC, Intel Xeon).", "ωB97M-V/def2-QZVPPD single point in SMD water, in PySCF, 3 runs (3 to 16 atoms): 8 to 190 s each on 4 vCPUs (AMD EPYC).", "ωB97M-V/def2-QZVPPD single point in SMD water, in PySCF (19 atoms): 241 s on 8 vCPUs (AMD EPYC)."]}